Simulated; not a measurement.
{"formula": "Pb3GeSe4", "space_group": "R3m", "property": "band gap", "method": {"name": "HSE06, without phonons or spin–orbit coupling, but for the values that name the coupling", "program": "dft", "known_error": "In our tests on 56 compounds of Tl, Pb or Bi, HSE06 without spin–orbit coupling missed the measured gap by 0.5 eV on average, and was usually too wide."}, "notes": ["The change that spin–orbit coupling makes to the gap is from HSE06 made self-consistent with it.", "The gap with the coupling is the one to compare with measurement.", "In our tests on 16 gaps under 4 eV, HSE06 with the coupling was 0.2 eV narrower than measured on average, and it can be 1 eV narrower in an ionic crystal.", "Coordinates of k are in the reciprocal axes of the conventional cell.", "The remaining notes are on the crystal's structure and ground state.", "The ground state's two gaps alone don't show whether spin–orbit coupling has inverted the bands."], "caution": "Some of these results are doubtful; see the notes after them.", "structure": {"cell": {"a": 8.641, "c": 10.487}, "sites": [["Pb", "9b", 0.1667, 0.8333, 0], ["Ge", "3a", 0, 0, 0.6876], ["Se", "3a", 0, 0, 0.1621], ["Se", "9b", 0.1845, 0.8155, 0.4791]], "relaxed_in": "r²SCAN+rVV10", "starting_structure": "a calculated one from the Alexandria database"}, "values": {"band_gap_eV": 0.75, "gap_type": "direct", "valence_top_at": "zone-boundary point k = (0, 1, 0.5)", "conduction_bottom_at": "zone-boundary point k = (0, 1, 0.5)", "least_direct_gap_eV": 0.75, "band_gap_with_spin_orbit_eV": 0.4, "least_direct_gap_with_spin_orbit_eV": 0.4}, "ground_state": {"method": "r²SCAN+rVV10", "program": "dft", "energy_above_hull_meV_per_atom": 24, "band_gap_eV": 0.58, "band_gap_with_spin_orbit_eV": 0.27, "magnetic_order": "none"}, "notes_on_the_results": {"notes": ["In so narrow a gap the coupling may have inverted the bands, which this calculation doesn't check."]}, "run_times": {"this_property": ["HSE06 single point with band energies (8 atoms, 80 k-points, bands at 2 k-points): 53 s on 16 vCPUs (Intel Xeon).", "HSE06+SOC single point with band energies, 3 runs (8 atoms, 80 k-points): from 5.3 min (bands at 8 k-points) to 6.1 min (bands at 2 k-points) on 32 vCPUs (Intel Xeon), summing to 17 min.", "Together these used 9.5 vCPU-hours."]}}